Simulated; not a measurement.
{"formula": "Rb3Ho2YS6", "space_group": "C2/m", "property": "band gap", "method": {"name": "HSE06, without phonons or spin–orbit coupling", "program": "our DFT code", "known_error": "In our tests on six semiconductors with 4f electrons in the core, HSE06's gap was narrower than the measured one, mostly an edge of absorption, by 0.35 eV on average and by up to 0.6."}, "notes": ["HSE06's band edges were sought on its k-mesh, at points where the ground state's bands lie at or near their edges, and where its own levels pointed to a narrower gap. So a place that symmetry doesn't fix is usually taken from those bands, and is only rough.", "Real 4f levels can lie within the gap, and absorb light below it.", "Coordinates of k are in the reciprocal axes of the conventional cell.", "The remaining notes are on the crystal's structure and ground state.", "Ho is calculated as trivalent, with its 4f electrons held in the core, so their moment and levels are left out. Its PAW file is pslibrary's, regenerated with an added f projector that was set by agreement with VASP."], "structure": {"cell": {"a": 6.974, "b": 12.08, "c": 7.954, "beta": 107}, "sites": [["Rb", "2a", 0, 0, 0], ["Rb", "4g", 0, 0.3336, 0], ["Ho", "4h", 0, 0.1667, 0.5], ["Y", "2d", 0, 0.5, 0.5], ["S", "4i", 0.2294, 0, 0.6932], ["S", "8j", 0.2319, 0.3325, 0.6933]], "relaxed_in": "r²SCAN+rVV10", "starting_structure": "a calculated one from the Alexandria database"}, "values": {"band_gap_eV": 3.23, "gap_type": "indirect", "valence_top_at": "Γ", "conduction_bottom_at": "zone-boundary point k = (0, 1, 0)", "least_direct_gap_eV": 3.64, "least_direct_gap_at": "near k = (0.5, 0.39, −0.5)"}, "ground_state": {"method": "r²SCAN+rVV10", "program": "our DFT code", "energy_above_hull_meV_per_atom": 0, "band_gap_eV": 2.62, "magnetic_order_without_4f_moments": "none"}, "run_times": {"this_property": ["Our DFT code, HSE06 single point with band energies (12 atoms, 30 k-points, bands at 5 k-points): 3.4 min on 16 vCPUs (Intel Xeon)."]}}